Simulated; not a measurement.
{"formula": "Tl3HoI6", "space_group": "C2", "property": "relaxed structure and formation energy", "method": {"name": "r²SCAN+rVV10", "program": "Our DFT code, and our DFT code for spin–orbit coupling"}, "notes": ["A learned potential took the relaxation's first steps, and DFT finished it. No distortion of lower symmetry was looked for, except any that an order of spins or orbitals brings, so the crystal may be unstable against one.", "The values with spin–orbit coupling rest on a further run, with no atom moved. All the others leave it out. In our tests on six compounds, our DFT code and VASP differed by 0.01 eV per atom on average in the coupling's effect on the formation energy.", "The hull is built from a list of measured and predicted phases of these elements, in the same method. Most of those were relaxed by a learned potential and then loosely by DFT, which in a few left the potential's cell as it was.", "A label such as Tl1 counts that element's sites, in the structure's order.", "Our list of phases has no other structure of this formula, so none was compared.", "Ho is calculated as trivalent, with its 4f electrons held in the core, so their moment and levels are left out. Its PAW file is pslibrary's, regenerated with an added f projector that was set by agreement with VASP.", "The gap in r²SCAN+rVV10 is usually too narrow, but the 4f levels that are left out, above all Pr's and Tb's, can really lie inside a wide gap, and make the real one narrower still.", "With spin–orbit coupling a gap in r²SCAN+rVV10 is usually too narrow, so it needn't be nearer the real one than the gap without."], "structure": {"cell": {"a": 8.293, "b": 14.606, "c": 7.887, "beta": 112.9}, "sites": [["Tl", "2a", 0, 0, 0], ["Tl", "2a", 0, 0.3414, 0], ["Tl", "2b", 0, 0.8465, 0.5], ["Ho", "2a", 0, 0.6691, 0], ["I", "4c", 0.2131, 0.6677, 0.7638], ["I", "4c", 0.2428, 0.8129, 0.2453], ["I", "4c", 0.2348, 0.5263, 0.2509]], "relaxed_in": "r²SCAN+rVV10", "before_relaxation": {"source": "a calculated one, made by putting other elements into a structure from the Materials Project or the Crystallography Open Database and relaxing it with the learned potential PET-OMat", "space_group": "C2", "cell": {"a": 8.612, "b": 14.688, "c": 8.427, "beta": 110.7}, "sites": [["Tl", "2a", 0, 0, 0], ["Tl", "2a", 0, 0.3342, 0], ["Tl", "2b", 0, 0.8354, 0.5], ["Ho", "2a", 0, 0.6634, 0], ["I", "4c", 0.2052, 0.6651, 0.7706], ["I", "4c", 0.2222, 0.8101, 0.2237], ["I", "4c", 0.2247, 0.5188, 0.2234]]}}, "values": {"formation_energy_eV_per_atom": -1.046, "energy_above_hull_meV_per_atom": 31, "band_gap_eV": 2.86, "gap_is_direct": false, "least_direct_gap_eV": 3.08, "density_g_per_cm3": 5.81, "volume_Å3_per_atom": 44.0, "magnetic_order_without_4f_moments": "none", "formation_energy_with_spin_orbit_eV_per_atom": -0.99, "band_gap_with_spin_orbit_eV": 2.47, "least_direct_gap_with_spin_orbit_eV": 2.68, "dimensions_of_bonding": 3, "is_polar": true, "nearest_neighbours_Å": {"Ho–I": 3.01, "Tl–I": 3.38}, "neighbours": {"Tl1 and Tl2": "6 I at 3.42 to 3.51 Å [TlI₆ octahedron, angles 77 to 98°]", "Tl3": "6 I (2 at 3.38, 2 at 3.39 and 2 at 3.50 Å) [TlI₆ octahedron, angles 79 to 100°]", "Ho": "6 I (2 at 3.01 and 4 at 3.03 Å) [HoI₆ octahedron]", "I1, I2 and I3": "1 Ho at 3.01 to 3.03 Å and 3 Tl at 3.38 to 3.51 Å"}, "lowest_mixture_of_other_formulas": [{"formula": "TlI", "space_group": "Cmcm", "share_of_atoms": 0.6, "formation_energy_eV_per_atom": -0.724, "structure_is_from": "the Materials Project"}, {"formula": "HoI3", "space_group": "R-3", "share_of_atoms": 0.4, "formation_energy_eV_per_atom": -1.607, "structure_is_by_analogy": true}], "energy_above_that_mixture_meV_per_atom": 31}, "notes_on_the_results": {"notes": ["Through their 6 I, Tl1 and Tl2 each share edges with 5 Tl and 3 Ho, and corners with 2 Tl (Tl–I–Tl 165 to 167°). Through its 6 I, Tl3 shares edges with 4 Tl and 2 Ho, and corners with 4 Tl (Tl–I–Tl 165 to 167°) and 2 Ho. Through its 6 I, Ho shares edges with 8 Tl, and corners with 2 Tl.", "The formation energy is relative to hcp Tl, hcp Ho (with weak ferromagnetic 5d moments in r²SCAN+rVV10; another order or stacking of that metal may lie slightly lower) and solid I₂.", "Formation energies here have false steps from one lanthanide to the next. The energy above the hull mostly cancels these steps. These calculations overstate the lanthanides' contraction. In our r²SCAN tests against measured cells, insulators' volumes were typically 2% too large with Pr or Nd and 1 to 2% too small with Dy to Tm, against 0.5% too large with Y, La or Lu.", "No moments survive from a start with parallel spins.", "The band gap is indirect, from the zone-boundary point k = (0, 1, 0) to Γ. The least direct gap lies at the zone-boundary point k = (0, 1, 0). Here k is in the reciprocal axes of the conventional cell.", "The earlier builds can't add it with PAW files that hold 4f electrons in the core. The two runs' gaps are 2.47 eV with the coupling and 2.86 eV without it, and the gap that is given adds that change to the ground state's own."], "on_the_method": {"known_error": "On compounds with a large volume per atom in our tests, it missed measured formation enthalpies by 0.06 eV per atom and volumes by 1.7% on average. Its competing phases and elements may have used any of our builds. Put on one zero, their energies agreed within 0.13 meV per atom in nine of ten, but about one magnetic run in fifty ended in another state."}}, "run_times": {"relaxation_and_ground_state": ["The learned potential PET-OMat, first guess at the structure, which DFT may not use (10 atoms): 10 s on 4 vCPUs (AMD EPYC).", "Our DFT code, r²SCAN+rVV10 single point (10 atoms, 3×3×3 k-mesh, spin-polarised): 18 s on 16 vCPUs (Intel Xeon).", "Our DFT code, r²SCAN+rVV10 relaxation, 2 runs (10 atoms): 15 s (3×3×3 k-mesh, 7 steps) and 26 s (108 k-points, 2 steps) on 16 vCPUs (Intel Xeon).", "Our DFT code, r²SCAN+rVV10 relaxation (10 atoms, 3×3×3 k-mesh, 3 steps): 23 s on 4 vCPUs (Intel Xeon 6975P-C).", "Our DFT code, r²SCAN+rVV10 single point with band energies, 2 runs (10 atoms, 3×3×3 k-mesh): 38 s (bands at 67 k-points) and 39 s (bands at 10 k-points) on 4 vCPUs (Intel Xeon).", "Our DFT code, r²SCAN+rVV10 single point with band energies (10 atoms, 20 k-points, bands at 10 k-points): 32 s on 4 vCPUs (Intel Xeon).", "Our DFT code, r²SCAN+rVV10+SOC single point with band energies (10 atoms, 20 k-points, bands at 10 k-points, with a search for the band edges over many further k-points): 3.2 min on 4 vCPUs (Intel Xeon).", "Together these used 38 vCPU-minutes."]}}